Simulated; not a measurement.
{"formula": "TlAg2ScF6", "space_group": "R-3", "property": "Bader charges", "method": {"name": "r²SCAN, with Bader's analysis of the density", "program": "our DFT code", "known_error": "In our tests on over 100 crystals, our DFT code's and VASP's mean charges of an element differed by 0.01 e in the median, and by about 0.3 e at most, in perchlorates, where our DFT code's match a calculation with all the electrons."}, "notes": ["A Bader charge is not an oxidation state: in a salt it's usually smaller, and in an alloy it also counts how the atoms share the space.", "Our own script averages the atoms' charges, and gives any maximum of the density on a bond between two like atoms of a non-metal or metalloid to those atoms.", "The values leave out spin–orbit coupling.", "The remaining notes are on the crystal's structure and ground state.", "r²SCAN puts Cu's and Ag's filled d levels too high, so such a compound's gap is typically 1 to 2 eV too narrow, and can close.", "With spin–orbit coupling a gap in r²SCAN is usually too narrow, so it needn't be nearer the real one than the gap without."], "structure": {"cell": {"a": 6.252, "c": 14.948}, "sites": [["Tl", "3a", 0, 0, 0], ["Ag", "6c", 0, 0, 0.2763], ["Sc", "3b", 0, 0, 0.5], ["F", "18f", 0.0139, 0.2678, 0.4204]], "relaxed_in": "r²SCAN", "starting_structure": "a calculated one from the Alexandria database"}, "values": {"mean_charges_e": {"Tl": 0.9, "Ag": 0.78, "Sc": 2.24, "F": -0.78}, "mean_basin_volumes_Å3": {"Tl": 28.9, "Ag": 21.4, "Sc": 8.1, "F": 14.8}}, "ground_state": {"method": "r²SCAN", "program": "our DFT code", "energy_above_hull_meV_per_atom": 38, "magnetic_order": "none"}, "run_times": {"this_property": ["Our DFT code, r²SCAN single point with Bader charges (10 atoms, 6×6×6 k-mesh): 14 s on 4 vCPUs (Intel Xeon)."]}}